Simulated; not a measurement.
{"formula": "TlPd2F8", "space_group": "C2/c", "property": "plasma frequency and Fermi velocity", "method": {"name": "r²SCAN", "program": "The DFT code and BoltzTraP2 26.3.1", "known_error": "In our tests on 28 metals, its plasma frequencies missed the measured ones by 13% in the median and were mostly too high, most of all in the magnets Fe and FeSn, at 1.7 and 2.6 times the measured."}, "notes": ["BoltzTraP2 interpolated the bands from 462 irreducible k-points. The sums over the Fermi surface are at 300 K, without spin–orbit coupling. The plasma frequency is Drude's, unscreened. All electrons are taken to have one mean free path λ, which isn't calculated. Correlations that make electrons heavier are left out."], "caution": "Some of these results are doubtful; see the notes after them.", "structure": {"cell": {"a": 10.563, "b": 8.993, "c": 7.802, "beta": 112.76}, "sites": [["Tl", "4e", 0, 0.1765, 0.25], ["Pd", "8f", 0.1316, 0.4982, 0.573], ["F", "8f", 0.1302, 0.2871, 0.5134], ["F", "8f", 0.136, 0.4486, 0.8259], ["F", "8f", 0.1396, 0.2918, 0.1403], ["F", "8f", 0.1486, 0.0045, 0.3126]], "relaxed_in": "r²SCAN", "starting_structure": "a calculated one from the Alexandria database"}, "values": {"plasma_frequency_eV": 2.14, "rms_fermi_velocity_1e5_m_per_s": 3.73, "resistivity_times_mean_free_path_1e-16_ohm_m2": 41.6, "lowest_plasma_frequency_eV": 0.21, "highest_plasma_frequency_eV": 3.62, "resistivity_times_mean_free_path_along_best_axis_1e-16_ohm_m2": 14.5, "resistivity_times_mean_free_path_along_worst_axis_1e-16_ohm_m2": null}, "ground_state": {"method": "r²SCAN", "program": "dft", "energy_above_hull_meV_per_atom": 99, "magnetic_order": "none", "kind_of_order_is_decided_in_this_method": false}, "notes_on_the_results": {"notes": ["The plasma frequency is 3.62 eV along c, 0.75 normal to the bc plane and 0.21 along b, with a root mean square of 2.14. On their own k-mesh, these sums have 0.20 states per eV and atom at the Fermi level.", "The resistivity times λ is 14.5 × 10⁻¹⁶ Ω m² along c, 378 normal to the bc plane and 3000 along b, with a harmonic mean of 41.6. A product of over 999 isn't given as a value, since it is only rough, and the k-mesh's noise can make it far too low.", "Its free electrons move almost only along one direction. Such a metal often opens a gap by a Peierls distortion, which needs a larger cell or less symmetry than the relaxation allows.", "The remaining notes are on the crystal's structure and ground state.", "The magnetic order is undecided, since the lowest states are too close to rank with confidence.", "The ground state's Fermi level lies about 0.5 eV above a gap of about 0.4 eV, with 2 electrons between them for every 22 atoms.", "In our runs, under 1% of the halogen-rich crystals that began from a measured structure were metals without moments. So the real crystal may distort, split its valences or take moments, and have a gap, though HSE06 seldom opened one in such a metal's own structure."]}, "run_times": {"this_property": ["r²SCAN single point with band energies, 5 runs (22 atoms, 147 k-points): from 13 s (bands at 70 k-points) to 28 s (bands at 320 k-points) on 16 vCPUs (AMD EPYC), summing to 1.9 min.", "BoltzTraP2, band interpolation and Boltzmann transport, 3 runs (22 atoms, 3 bands): from 2 s (70 irreducible k-points) to 2 s (462 irreducible k-points) on 4 vCPUs (Intel Xeon), summing to 6 s.", "Together these used 30 vCPU-minutes."]}}